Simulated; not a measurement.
{"formula": "AlAs", "space_group": "F-43m", "property": "point defect", "of": {"defect": "As on Al's site"}, "method": {"name": "HSE06 supercell at one k-point, with the atoms relaxed from where r²SCAN left them after a search in PBEsol, and corrected for its size, with r²SCAN's changes of energy in a larger supercell of 128 atoms", "program": "VASP 6.6.1, with our DFT code for the band gap and the permittivities, and pydefect 0.10.1 for the correction", "known_error": "This sort of defect wasn't checked systematically, but donors' levels deeper than 0.1 eV were 0.3 eV from measured ones on average, and anion vacancies' 0.5 eV; those tests had no larger supercell and no relaxation in the hybrid."}, "notes": ["Only the nearest neighbours are listed, so longer bonds may be left out.", "The remaining notes are on the crystal's structure and ground state.", "The gap in r²SCAN is typically 20 to 30% too narrow, by our tests."], "structure": {"cell": {"a": 5.678}, "sites": [["Al", "4a", 0, 0, 0], ["As", "4c", 0.25, 0.25, 0.25]], "relaxed_in": "r²SCAN", "starting_structure": "a measured one from the Crystallography Open Database"}, "values": {"host_band_gap_eV": 2.09, "stable_charges": [2, 1, 0], "transition_levels": [{"charges": "+2/+1", "above_valence_band_eV": 0.68, "below_conduction_band_eV": 1.41}, {"charges": "+1/0", "above_valence_band_eV": 1.15, "below_conduction_band_eV": 0.94}], "capture_of_a_carrier": {"charge_before": 0, "captures": "hole", "zero_phonon_line_eV": 1.15, "relaxation_energy_eV": 0.2, "mean_phonon_energy_meV": 38, "huang_rhys_factor": 5.3, "classical_barrier_to_nonradiative_capture_eV": 1.14, "emission_peak_if_radiative_eV": 0.95, "emission_width_at_300_K_eV": 0.26}}, "ground_state": {"method": "r²SCAN", "program": "our DFT code", "energy_above_hull_meV_per_atom": 0, "magnetic_order": "none"}, "notes_on_the_results": {"notes": ["Charges from +2 to −2 were calculated, in a supercell of 54 atoms whose images lie 12.0 Å apart. There, at one mean-value k-point, away from Γ, VASP relaxed 16 defect structures with PBEsol, and then, with r²SCAN, the best at each charge that the defect held. A relaxation stops, often at its first step in the second functional, once it is predicted to gain under 4 meV more in the first or 8 meV in the second, and that gain is counted. One that runs out of steps may have up to 50 meV left. The size correction (after Kumagai and Oba) uses a static permittivity of 10.2.", "VASP then relaxed the perfect cell and five of the defect's structures in HSE06, on the same lattice. The perfect cell's atoms hardly moved. The valence-band top is the perfect cell's highest level, moved by r²SCAN's step from its k-point to the true top, and the gap of 2.1 eV is HSE06's by our DFT code.", "With r²SCAN, VASP also relaxed the states that are stable or nearly so in a larger supercell, of 128 atoms whose images lie 16.1 Å apart, and corrected them likewise. That changed their energies by −0.04 eV at +2, +0.03 eV at +1, +0.08 eV at 0 and +0.11 eV at −1. HSE06 wasn't run in that cell, and its energies at those charges are given the same changes.", "As the Fermi level rises through the gap, the defect's charge goes from +2 to +1, then 0. (+2/+1) lies 0.68 eV above the valence-band top and 1.41 eV below the conduction-band bottom. (+1/0) lies 1.15 eV above the valence-band top and 0.94 eV below the conduction-band bottom. No negative state was found to be stable in the gap (though the crossing (0/−1) lies only 0.19 eV inside the conduction band).", "Counting from the valence-band top, the study from r²SCAN's energies, in the same gap, has (+2/+1) at 0.55 eV; (+1/0) at 1.08 eV.", "At a charge of +2, it has 4 As at 2.48 Å, where Al had 4 As at 2.46 Å. At a charge of +1, with one unpaired electron and 85% of the atoms' spin on five As, it has 4 As at 2.51 to 2.55 Å, where Al had 4 As at 2.46 Å. At a charge of 0, it has 4 As at 2.53 to 2.60 Å, where Al had 4 As at 2.46 Å.", "At a charge of −2 it can rearrange, but the best such structure that was found misses being stable by 0.43 eV where it comes nearest: it has 3 As at 2.52 to 2.57 Å, where Al had 4 As at 2.46 Å, and lies 1.0 Å off the site.", "The defect's own relaxation in HSE06 gained 0.01 eV at +2, 0.01 eV at +1, 0.01 eV at 0, 0.01 eV at −1 and 0.01 eV at −2.", "At a charge of 0 the defect can capture a hole from the valence-band top, which frees 1.15 eV. The atoms then move, by 2.2 amu^½ Å in mass-weighted distance, and give 0.20 eV to phonons, so the emission peaks at 0.95 eV. Of that relaxation, 0.04 eV is the correction for the cell's size, mostly for the ions' polarisation beyond it. The motion and its forces are only those within the cell. By the forces that set off that motion, the phonons' mean energy is 38 meV, and so the Huang–Rhys factor is 5.3. That makes the band 0.20 eV wide at half its height in the cold, and 0.26 eV at 300 K. The two states' parabolas cross 1.1 eV up, which is the classical barrier to capture without light. Any error in HSE06's gap passes into these energies. Stiff modes rule the phonons' mean energy, so the Huang–Rhys factor is a lower bound. In our one test, HSE06 put the emission of C in GaN 0.6 eV too low."]}, "run_times": {"this_property": ["Our DFT code, r²SCAN single point (2 atoms, 6×6×6 k-mesh): 4 s on 4 vCPUs (AMD EPYC).", "Our DFT code, HSE06 single point with band energies (2 atoms, 6×6×6 k-mesh, bands at 1 k-point): 5 s on 16 vCPUs (AMD EPYC).", "Our DFT code, r²SCAN single point with band energies (2 atoms, 7×7×7 k-mesh, bands at 4 k-points): 5 s on 4 vCPUs (AMD EPYC).", "Our DFT code, r²SCAN DFPT Γ-point phonons, permittivity and Born charges with their ground state (2 atoms, 7×7×7 k-mesh, 7×7×7 k-mesh for the density and further k-points of its own for the field's response): 6 s on 4 vCPUs (AMD EPYC).", "pydefect, finite-size charge corrections, 25 runs: 2 to 3 s each on 4 vCPUs (Intel Xeon), summing to 51 s.", "Its runs, timed or not, include those on the perfect crystal, and the semilocal search for the defect's structures."]}}